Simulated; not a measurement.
{"formula": "Fe12Ge3As2", "space_group": "R32", "property": "magnetocrystalline anisotropy and orbital moments", "method": {"name": "r²SCAN with spin–orbit coupling, in the projected form, by second variation, summed by tetrahedra, without the spins' canting", "program": "dft", "known_error": "On 20 ferromagnetic metals in our tests, given their measured structures and orders, it had the measured easy direction for 16 and the anisotropy constant within a factor of two for 10, but another order can reverse its sign. r²SCAN has no unique form for spins that can tilt. On 60 random magnets with small cells, in the DFT code but with smearing, older PAW data and coarser k-meshes, the spin–orbit part in its multicollinear form, which we trust less, differed from the projected form's by a median of 21%, and had the other sign for 6."}, "notes": ["The anisotropy is for 0 K, and includes the dipolar energy. We haven't tested the orbital moments against measurements.", "An element's sites are numbered as they come in the structure.", "The remaining notes are on the crystal's structure and ground state.", "r²SCAN puts the magnetic metals Cr, Fe and Co too low in energy beside many of their compounds, so one that has been made can seem unstable, most of all where that element is among its competing phases.", "r²SCAN can give a metal moments that are too large, or that the real one lacks, and can choose the wrong order."], "values": {"anisotropy_constant_MJ_per_m3": -1.05, "anisotropy_energy_meV_per_magnetic_atom": -0.12, "easy_plane_at_right_angles_to": "c", "direction_is_clear_of_the_k_point_error": true, "field_that_turns_it_out_of_the_plane_T": 1.5, "spin_magnetisation_T": 1.72, "orbital_moments_μB": {"spins along c": {"Fe1": 0.069, "Fe2": 0.062, "Fe3": 0.059, "Fe4": 0.064, "Ge": -0.002}, "spins along a": {"Fe1": 0.066, "Fe2": 0.07, "Fe3": 0.069, "Fe4": 0.064, "Ge": -0.001}}}, "structure": {"cell": {"a": 7.003, "c": 15.608}, "sites": [["Fe", "3a", 0, 0, 0], ["Fe", "6c", 0, 0, 0.3816], ["Fe", "9e", 0.7614, 0, 0.5], ["Fe", "18f", 0.0204, 0.3227, 0.7471], ["Ge", "9d", 0.654, 0, 0], ["As", "6c", 0, 0, 0.1566]], "relaxed_in": "r²SCAN", "starting_structure": "a calculated one from the Alexandria database"}, "ground_state": {"method": "r²SCAN", "program": "dft", "energy_above_hull_meV_per_atom": 86, "magnetic_order": "ferromagnetic"}, "notes_on_the_results": {"notes": ["Spin–orbit coupling is added to the collinear state by second variation. In r²SCAN the spin moments within atomic spheres are Fe1 2.29, Fe2 2.66, Fe3 2.98, Fe4 2.83, Ge −0.07 μB.", "The spins lie in the plane at right angles to c. Along c they cost 0.121 meV per magnetic atom more, so K = −1.05 MJ/m³, to within about 0.09 from the k-points and how they are summed.", "In meV per magnetic atom, the energy along a less that along c is made of −0.111 from spin–orbit coupling in second variation with smearing, −0.020 from removing the smearing and +0.010 from the dipolar fields between the atoms (without a sample's shape). Half the change in each element's spin–orbit energy is Fe −0.097, Ge −0.006, As −0.004. That splits what two elements cause together equally between them, and would add up to the first part if second order were exact.", "Orbital moments are means over a site's atoms, projected on orthogonalised (Löwdin) atomic orbitals, in second variation, and positive where parallel to the atom's spin.", "As a magnet it has no easy axis, and so no magnetic hardness.", "The dipolar part is summed over the spin density of the run without spin–orbit coupling. It leaves out each atom's field on itself, taking an atom to be all the points that lie nearest to it.", "In its projected form, r²SCAN sees the spin density only along the direction that is being tested, so a tilt of the spins away from that direction has no exchange field. Symmetry lets the spins cant when they lie along some of these directions. The projected form leaves out the energy of that canting, which can exceed the whole anisotropy, and reverse its sign.", "The finest k-mesh has 6,561 points. The directions' energies are summed on it by tetrahedra, which have no smearing but converge more slowly with the k-mesh. The density, the spin and orbital moments and the elements' shares have a Gaussian smearing of 0.1 eV. The PAW data and the cutoff, of 561 eV, are the defaults of the DFT code."]}, "run_times": {"this_property": ["r²SCAN single point (17 atoms, 243 k-points, spin-polarised): 38 s on 8 vCPUs (Intel Xeon).", "NumPy and SciPy, dipolar sum over the spin density: 7 s on 8 vCPUs (Intel Xeon).", "r²SCAN single point with force-theorem magnetic anisotropy, continued from the converged state, 2 runs (17 atoms, 243 k-points, spin-polarised): 11 min (1,944-point k-mesh for the non-self-consistent bands) and 22 min (6,561-point k-mesh for the non-self-consistent bands) on 8 vCPUs (Intel Xeon).", "Together these used 4.5 vCPU-hours."]}}